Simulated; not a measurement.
{"formula": "C6H8ClCuN2", "space_group": "C2/c", "property": "effective masses", "method": {"name": "r²SCAN+rVV10 without spin–orbit coupling or phonons, as the bare bands' conductivity masses, averaged over each edge's carriers at 300 K", "program": "The DFT code and BoltzTraP2 26.3.1"}, "notes": ["The layers lie in the bc plane.", "A carrier's mass is the harmonic mean over directions.", "The distance to the next band is the least at one k-point, among the states within 0.1 eV of the edge.", "A density-of-states mass gives the effective density of states at 300 K, and can lie under the conductivity mass where a band isn't parabolic.", "Values are capped at 50 mₑ. A heavier mass is only rough, and the interpolation's noise can make it far too light.", "Coordinates of k are in the reciprocal axes of the conventional cell.", "The remaining notes are on the crystal's structure and ground state.", "r²SCAN binds monovalent Cu in halides too weakly against divalent Cu and the metal, by 0.3 to 0.5 eV for each Cu atom in our tests against measurement. So it makes the real CuCl, CuBr and CuI unstable, and halides with less Cu too stable.", "r²SCAN+rVV10 puts Cu's and Ag's filled d levels too high, so such a compound's gap is typically 0.6 to 1.1 eV too narrow, and can close."], "caution": "Some of these results are doubtful; see the notes after them.", "values": {"electron_mass_mₑ": 16, "electron_masses_by_direction_mₑ": {"at 18° from a": 11, "along b": 17, "at 18° from the normal to the ab plane": 26}, "electron_mass_within_layers_mₑ": 16, "electron_density_of_states_mass_mₑ": 13, "effective_density_of_conduction_states_at_300_K_per_cm3": 1.2e+21, "conduction_bottom_at": "zone-boundary point k = (1, 0, 0)", "distance_to_the_next_conduction_band_eV": 0.0, "hole_mass_mₑ": "over 50", "hole_masses_by_direction_mₑ": {"along b": "over 50", "at 10° from [101]": "over 50", "at 16° from [10−1]": "over 50"}, "hole_mass_within_layers_mₑ": "over 50", "hole_density_of_states_mass_mₑ": 20, "effective_density_of_valence_states_at_300_K_per_cm3": 2.3e+21, "valence_top_at": "zone-boundary point k = (1, 0, 0)", "distance_to_the_next_valence_band_eV": 0.0}, "structure": {"cell": {"a": 18.705, "b": 6.97, "c": 12.394, "beta": 118.03}, "sites": [["N", "8f", 0.1305, 0.0889, 0.0436], ["N", "8f", 0.1385, 0.061, 0.7577], ["H", "8f", 0.0083, 0.2374, 0.0888], ["H", "8f", -0.007, 0.3233, 0.6074], ["H", "8f", 0.0378, 0.0787, 0.3493], ["H", "8f", 0.0816, 0.3972, 0.7406], ["H", "8f", 0.0706, 0.4462, 0.5929], ["H", "8f", 0.0851, 0.2983, 0.4173], ["H", "8f", 0.196, 0.3192, 0.1497], ["H", "8f", 0.2014, 0.189, 0.3413], ["Cu", "8f", 0.1623, 0.1529, 0.9181], ["C", "8f", 0.049, 0.1787, 0.4232], ["C", "8f", 0.0589, 0.3412, 0.6482], ["C", "8f", 0.0937, 0.0777, 0.5423], ["C", "8f", 0.0985, 0.1547, 0.6504], ["C", "8f", 0.168, 0.1835, 0.1507], ["C", "8f", 0.1714, 0.1111, 0.2559], ["Cl", "8f", 0.1996, 0.4784, 0.9585]], "relaxed_in": "r²SCAN+rVV10", "starting_structure": "a measured one from the Crystallography Open Database"}, "ground_state": {"method": "r²SCAN+rVV10", "program": "dft", "energy_above_hull_meV_per_atom": 190, "magnetic_order": "none"}, "notes_on_the_results": {"notes": ["Holes, whose edge lies at the zone-boundary point k = (1, 0, 0): 80 mₑ along b, 88 at 10° from [101] and 140 at 16° from [10−1], with a harmonic mean of 98. Within the layers the mass runs from 80 mₑ along b to 130 along c, with a harmonic mean of 100. Their density-of-states mass, with all bands and valleys, is 20.3 mₑ. At the edge's own wavevector, the next band lies 0.03 eV lower. Among the states within 0.1 eV of the edge, that vertical distance falls to zero.", "The gap of these bands, 1.49 eV, is well under HSE06's with spin–orbit coupling, 2.55, so their edges may be other states than the real ones, or have other shapes.", "The interpolation failed our checks on a uniform k-mesh of 100 points, so these masses are from one of 200, with any finer points near the band edges.", "The remaining notes are on the crystal's structure and ground state.", "Its volume ends 5% smaller than in the measured structure from which it began. The calculation leaves out thermal and zero-point expansion."], "on_the_method": {"known_error": "We have no test on bands as narrow as its electrons' and holes', whose masses depend strongly on the functional, and whose real carriers often hop as small polarons."}}, "run_times": {"this_property": ["r²SCAN+rVV10 single point with band energies, 12 runs (72 atoms, 24 k-points): from 9 s (bands at 1 k-point) to 2.1 min (bands at 526 k-points) on 16 vCPUs (AMD EPYC), summing to 12 min.", "BoltzTraP2, band interpolation and Boltzmann transport (72 atoms, 12 bands, 104 irreducible k-points): 4 s on 4 vCPUs (Intel Xeon).", "BoltzTraP2, band interpolation and Boltzmann transport (72 atoms, 12 bands, 971 irreducible k-points): 31 s on 32 vCPUs (Intel Xeon).", "Together these used 3.5 vCPU-hours."]}}